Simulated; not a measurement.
{"material": "WTeSe on PtTe₂", "family": "stacked monolayers of transition-metal dichalcogenides", "design": {"first": "PtTe2", "second": "WTeSe"}, "what": "The band offsets of one monolayer on another. The barrier for an electron is the second sheet's conduction edge less the first's, and for a hole the first's valence edge less the second's. Where a sheet's two faces are of different elements, the one named last faces the other sheet. A polar sheet's free structure may be given either way up. No sheet's stability was tested. Structures are Cartesian, in Å.", "method": "Each free sheet is relaxed in r²SCAN+rVV10 within its structure type, after a rough relaxation in PBEsol. Its band edges against the vacuum are HSE06's, with r²SCAN's shift by spin–orbit coupling. A slightly strained common cell, relaxed in r²SCAN+rVV10, adds the dipole that joining makes. It stands for a twisted or incommensurate stack, on which the spacing and binding depend. The sheets' mixing of states and screening of each other are left out, as are excitons, and an alloy is one ordered cell. All is in VASP, without spin polarisation.", "check_against_measurements": {"summary": "Five measured barriers for electrons, all between dichalcogenides of Mo, W or Pt, were missed by 0.07 eV on average, and the difference between two that share a sheet by 0.13 eV, against 0.29 for predicting no change. Three are differences of excitons' energies that neglect their binding, so are probably too small (Baranowski 2017, Catanzaro 2023, Zhao 2024), one is converted from a valence offset (Li 2021, with Goryca 2019's gaps), and the only one from tunnelling spectra was missed by 0.26 eV (Zhang 2025). No polar sheet, no sheet of Zr, Hf or Pd, and no gap or binding energy was checked.", "properties": {"barrier for electrons": {"bar": "missed, with only five measured junctions and four independent changes, where it asks for six of each (their error in a change was 0.13 eV, against 0.29 for predicting none)", "least_change_taken_as_resolved": "0.3 eV"}}, "failed": {"barrier for holes": "an error in a change of 1.12 eV, against a bar of 0.35 and 1.07 for predicting no change, mostly through three doubtful measurements among nine"}}, "caution": "Some of these results are doubtful; see the notes after them.", "first": {"name": "PtTe2", "formula": "PtTe2", "structure_type": "octahedra, like CdI₂", "edges_against_the_facing_vacuum_eV": {"r2SCAN": {"valence": -4.886, "conduction": -4.085}, "HSE06": {"valence": -4.987, "conduction": -3.945}, "HSE06_with_spin_orbit_shift": {"valence": -4.587, "conduction": -3.94}}, "edges_in_this_cell's_zone": ["Γ", "0.79 Å⁻¹ from Γ"], "gap_eV": 0.646, "least_direct_gap_eV": 1.376, "vacuum_rise_from_far_to_facing_side_eV": 0.0, "before_relaxing": {"symbols": ["Te", "Pt", "Te"], "cell": [[3.9182, 0.0, 0.0], [-1.9591, 3.393261, 0.0], [0.0, 0.0, 17.092035]], "positions": [[0.0, 2.262174, 7.0], [0.0, 0.0, 8.546017], [1.9591, 1.131087, 10.092035]]}, "relaxed": {"symbols": ["Te", "Pt", "Te"], "cell": [[3.96068, 0.0, 0.0], [-1.98034, 3.43005, 0.0], [0.0, 0.0, 16.809308]], "positions": [[-0.0, 2.2867, 7.0], [-0.0, 0.0, 8.404654], [1.98034, 1.14335, 9.809308]]}}, "second": {"name": "WTeSe", "formula": "WTeSe", "structure_type": "trigonal prisms, like MoS₂", "edges_against_the_facing_vacuum_eV": {"r2SCAN": {"valence": -5.487, "conduction": -4.011}, "HSE06": {"valence": -5.675, "conduction": -3.876}, "HSE06_with_spin_orbit_shift": {"valence": -5.42, "conduction": -3.926}}, "edges_in_this_cell's_zone": ["K", "K"], "gap_eV": 1.493, "least_direct_gap_eV": 1.493, "vacuum_rise_from_far_to_facing_side_eV": 0.772, "before_relaxing": {"symbols": ["Se", "W", "Te"], "cell": [[3.3667, 0.0, 0.0], [-1.68335, 2.915648, 0.0], [0.0, 0.0, 17.626594]], "positions": [[-0.0, 1.943765, 7.0], [0.0, 0.0, 8.681272], [-0.0, 1.943765, 10.626594]]}, "relaxed": {"symbols": ["Se", "W", "Te"], "cell": [[3.420132, 0.0, 0.0], [-1.710066, 2.961921, 0.0], [0.0, 0.0, 17.471381]], "positions": [[-0.0, 1.974614, 7.0], [-0.0, 0.0, 8.614194], [-0.0, 1.974614, 10.471381]]}}, "alignment": "type I, with both carriers lowest in PtTe₂", "barriers_from_first_into_second_eV": {"electron": 0.05, "hole": 0.797}, "stack": {"principal_strains": [[-0.0014, -0.0014], [0.0015, 0.0015]], "spacing_A": 3.634, "rigid_binding_meV_per_A2": 15.96, "rise_of_second_sheet_by_the_dipole_eV": 0.036, "before_relaxing": {"symbols": ["Te", "Pt", "Te", "Te", "Pt", "Te", "Te", "Pt", "Te", "Se", "W", "Te", "Se", "W", "Te", "Se", "W", "Te", "Se", "W", "Te"], "cell": [[6.850189, 0.0, 0.0], [-3.425094, 5.932437, 0.0], [0.0, 0.0, 23.709689]], "positions": [[2.283396, 3.954958, 7.0], [0.0, 3.954958, 8.404654], [1.141698, 1.977479, 9.809308], [2.283396, 0.0, 7.0], [0.0, 0.0, 8.404654], [-2.283396, 3.954958, 9.809308], [-1.141698, 1.977479, 7.0], [3.425095, 1.977479, 8.404654], [4.566793, 0.0, 9.809308], [0.31, 2.147479, 13.238308], [-1.402547, 3.136219, 14.852502], [0.31, 2.147479, 16.709689], [3.735095, 2.147479, 13.238308], [2.022547, 3.136219, 14.852502], [3.735095, 2.147479, 16.709689], [-1.402547, 5.113698, 13.238308], [0.31, 0.17, 14.852502], [-1.402547, 5.113698, 16.709689], [2.022547, 5.113698, 13.238308], [3.735095, 0.17, 14.852502], [2.022547, 5.113698, 16.709689]]}, "relaxed": {"symbols": ["Te", "Pt", "Te", "Te", "Pt", "Te", "Te", "Pt", "Te", "Se", "W", "Te", "Se", "W", "Te", "Se", "W", "Te", "Se", "W", "Te"], "cell": [[6.850189, 0.0, 0.0], [-3.425094, 5.932437, 0.0], [0.0, 0.0, 23.919317]], "positions": [[2.282886, 3.955808, 7.000312], [6e-05, 3.955572, 8.408384], [1.148405, 1.977095, 9.812676], [2.283079, -0.000443, 7.000828], [0.000133, -0.000182, 8.409629], [-2.285512, 3.95144, 9.817923], [-1.140433, 1.977587, 7.0], [3.425234, 1.977542, 8.403835], [4.562807, 0.004418, 9.816365], [0.30521, 2.148543, 13.454842], [-1.404058, 3.136695, 15.063501], [0.31004, 2.147571, 16.919317], [3.734408, 2.146295, 13.444805], [2.022169, 3.135208, 15.063329], [3.735126, 2.147613, 16.918473], [-1.400223, 5.115979, 13.448256], [0.310246, 0.169658, 15.063316], [-1.402459, 5.113937, 16.918707], [2.024786, 5.110831, 13.450868], [3.735813, 0.169569, 15.063041], [2.022851, 5.113721, 16.918915]]}}, "notes_on_the_results": {"warnings": ["One barrier is too near zero for this method to settle the type of alignment."]}, "run_times": ["r²SCAN+rVV10 relaxation of a free sheet in VASP, on 8×8 k-points (3 atoms): 242 s on 16 vCPUs (AMD EPYC).", "r²SCAN and HSE06 bands of a free sheet in VASP, on 12×12 k-points (3 atoms): 158 s on 16 vCPUs (Intel Xeon).", "r²SCAN bands of a free sheet with spin–orbit coupling in VASP, on 24×24 k-points (3 atoms): 163 s on 16 vCPUs (Intel Xeon).", "r²SCAN+rVV10 relaxation of a free sheet in VASP, on 9×9 k-points (3 atoms): 325 s on 16 vCPUs (Intel Xeon).", "r²SCAN and HSE06 bands of a free sheet in VASP, on 18×18 k-points (3 atoms): 241 s on 16 vCPUs (Intel Xeon).", "r²SCAN bands of a free sheet with spin–orbit coupling in VASP, on 36×36 k-points (3 atoms): 333 s on 16 vCPUs (AMD EPYC).", "r²SCAN+rVV10 search for the stack's spacing in VASP, on 3×3 k-points (21 atoms): 323 s on 16 vCPUs (AMD EPYC).", "r²SCAN+rVV10 relaxation of the stack in VASP, on 3×3 k-points (21 atoms): 496 s on 16 vCPUs (AMD EPYC).", "r²SCAN+rVV10 energy and dipole of the stack in VASP, on 3×3 k-points (21 atoms): 243 s on 16 vCPUs (Intel Xeon).", "r²SCAN+rVV10 energy and dipole of the stack's lower sheet in VASP, on 3×3 k-points (9 atoms): 109 s on 16 vCPUs (Intel Xeon).", "r²SCAN+rVV10 energy and dipole of the stack's upper sheet in VASP, on 3×3 k-points (12 atoms): 234 s on 16 vCPUs (AMD EPYC)."]}